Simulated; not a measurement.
{"material": "A monolayer of GaInS₃ (S–Ga–S–In–S from the bottom), of α-In₂Se₃'s type", "series": ["Monolayers of α-In₂Se₃'s type, with X–Ga–X–In–X from the bottom: the element X changes", "Monolayers of α-In₂Se₃'s type, with S–X–S–In–S from the bottom: the element X changes", "Monolayers of α-In₂Se₃'s type, with S–Ga–S–X–S from the bottom: the element X changes", "Monolayers of α-In₂Se₃'s type, with S–Ga–X–In–S from the bottom: the element X changes"], "method": "Plane-wave PAW DFT in VASP, with static nuclei and a dipole correction, for a free-standing layer. It's relaxed in r²SCAN+rVV10 at 600 eV and 9×9 k-points, and everything is relaxed again in each of r²SCAN, PBEsol and LDA. The polar form's lattice is relaxed. HSE06 gives single points on the r²SCAN+rVV10 structures, at 350 eV and 9×9 k-points. Levels are generalised Kohn–Sham ones, on the mesh and the lines of symmetry, or for HSE06 on its mesh and at the main method's edges and valleys. Spin–orbit coupling is left out unless it's named, and starts with spin were tried in r²SCAN+rVV10. The layer's type of structure is assumed, and it may never have been made in that form. The polar form is tested by shaking it and relaxing it again without symmetry, in one cell. A reversal is the same in every cell, on the polar form's lattice. Its path is a climbing-image elastic band without symmetry, by way of the lowest of several forms that lie midway between the polarities. Any other of those that lies under that band's top gets a band too, and the lowest top, to within 1%, is the barrier. It's tested for a lower way beside it, by its curvatures or, if it's a midway form, by a shake. HSE06's barrier is only the highest of its energies at the summits and wells of r²SCAN+rVV10's path, and not its own saddle's. Real layers switch by nuclei and moving walls, so the barrier gives no coercive field or Curie temperature. The FFT grids are set by hand, so that compared runs share them, and VASP warns wherever one is under its accurate size.", "definitions": "The cell is hexagonal, with 5 atoms. In the polar form the planes are stacked as AbBcA from the bottom, so that the lower metal is fourfold and the upper one sixfold, and reversal swaps those. The polar shift is the middle anion's height over the metals' mean. A metal counts as sixfold if its second distance to that anion is under 1.38 times its first, unless both metals' are over 1.3 times and they have slid over 0.3 of the lattice constant from the stacking AbCaB. The potential's step is the electrostatic potential in the vacuum above less that below, and so is positive where the dipole points up. An electron's vacuum level is that much higher below than above. The polarisation is the dipole per area, which is ε₀ times the step. The barrier is the top of the path over the polar form, with that form's lattice held.", "known_errors": ["Against measurements, r²SCAN+rVV10's mean absolute error, as a share of their mean, is 0.4% for lattice constants (16 values; 8% in changes between like cases, with 15 of 16 the right way; mark met); 21% for polar displacements in the types of NbOI₂ and CuInP₂S₆ (8 values, mostly too low; 33% in changes between like cases, with 5 of 5 the right way; mark missed); 5% for the metals' pairing in NbOI₂'s type (3 values, mostly too high; 16% in changes between like cases, with 3 of 3 the right way; mark met); and it's right on whether one cell is polar, antipolar or centred for 17 of 17 compounds (mark met). The marks are our own, and were set beforehand. Nearly all those measurements are of bulk crystals, and some at room temperature. They don't include the lattices of SnS, SnSe, GeS or GeSe, on which the methods differ far more.", "Polarisations and barriers weren't checked against measurements. In an early sample of these monolayers, r²SCAN+rVV10's barriers differ from the RPA's by 4.6% (4 cases, mostly above, and 8% at worst). A barrier depends steeply on the lattice. Repeats with other shakes and four times the search found no lower form, and moved the relaxed barriers by up to 0.2 meV a cell in SnS, GeSe and In₂Se₃, and 2.5 meV (0.9%) in CuInP₂S₆.", "In an early sample, Quantum ESPRESSO differs from VASP by 0.1% (2 cases, mostly below, and 0.8% at worst) in the polarisation, and 3.0% (2 cases, and 47% at worst) in the barrier. Each such percentage is the sum of the differences' sizes over the sum of the values'. A later case can differ by more than the sample's worst.", "Band edges and gaps weren't checked against measurements. These methods' gaps, HSE06's included, are usually under a free layer's quasiparticle gap."], "verdict": {"r²SCAN+rVV10": "The polar form is a local minimum.", "r²SCAN": "The polar form is a local minimum.", "PBEsol": "The polar form is a local minimum.", "LDA": "The polar form is a local minimum.", "methods_agree_on_whether_it_has_a_stable_polar_form": "yes"}, "form_relaxed_from_a_polar_start": {"r²SCAN+rVV10": {"lattice_A": [3.748], "thickness_A": 6.09, "polar_shift_A": 0.262}, "r²SCAN": {"lattice_A": [3.764], "thickness_A": 6.08, "polar_shift_A": 0.263}, "PBEsol": {"lattice_A": [3.74], "thickness_A": 6.09, "polar_shift_A": 0.275}, "LDA": {"lattice_A": [3.707], "thickness_A": 6.05, "polar_shift_A": 0.274}, "r²SCAN+rVV10_bonds_A": ["Ga: 1 S at 2.19, 3 S at 2.37", "In: 3 S at 2.50, 3 S at 2.73"], "polarisation_pC_per_m": {"r²SCAN+rVV10": -15.44, "r²SCAN": -15.14, "PBEsol": -14.02, "LDA": -14.4, "HSE06": -15.99}, "potential's_step_V": {"r²SCAN+rVV10": -1.744, "r²SCAN": -1.71, "PBEsol": -1.584, "LDA": -1.626, "HSE06": -1.806}, "gap_eV": {"r²SCAN+rVV10": 1.35, "r²SCAN": 1.351, "PBEsol": 0.926, "PBEsol with spin–orbit coupling": 0.897, "LDA": 0.879, "HSE06": 1.849}, "valence_and_conduction_edges_against_the_vacuum_above_eV": {"r²SCAN+rVV10": [-7.21, -5.86], "r²SCAN": [-7.231, -5.881], "PBEsol": [-6.839, -5.913], "PBEsol with spin–orbit coupling": [-6.808, -5.911], "LDA": [-6.96, -6.081], "HSE06": [-7.55, -5.701]}, "their_places": {"r²SCAN+rVV10": ["Γ", "Γ"], "PBEsol with spin–orbit coupling": ["Γ", "Γ"], "HSE06": ["Γ", "Γ"]}}, "reversed_form_on_the_same_lattice": {"energy_meV_per_cell": {"r²SCAN+rVV10": 557.6, "r²SCAN": 566.0, "PBEsol": 440.5, "LDA": 441.7, "HSE06": 514.9}, "potential's_step_V": {"r²SCAN+rVV10": 1.371, "r²SCAN": 1.364, "PBEsol": 1.287, "LDA": 1.313, "HSE06": 1.428}, "r²SCAN+rVV10_bonds_A": ["Ga: 3 S at 2.42, 3 S at 2.64", "In: 1 S at 2.39, 3 S at 2.48"], "gap_eV": {"r²SCAN+rVV10": 2.04, "r²SCAN": 2.024, "PBEsol": 1.584, "PBEsol with spin–orbit coupling": 1.583, "LDA": 1.569, "HSE06": 2.517}, "valence_and_conduction_edges_against_the_vacuum_above_eV": {"r²SCAN+rVV10": [-5.973, -3.933], "r²SCAN": [-5.97, -3.946], "PBEsol": [-5.699, -4.116], "PBEsol with spin–orbit coupling": [-5.697, -4.114], "LDA": [-5.831, -4.262], "HSE06": [-6.26, -3.743]}, "their_places": {"r²SCAN+rVV10": ["0.36 of the way from Γ to M", "Γ"], "PBEsol with spin–orbit coupling": ["0.40 of the way from Γ to M", "Γ"], "HSE06": ["0.36 of the way from Γ to M", "Γ"]}}, "other_forms'_energies_on_that_lattice_meV_per_cell": {"with sixfold metals and the middle anion centred (AbCaB)": {"r²SCAN+rVV10": 536.28, "r²SCAN": 595.87, "PBEsol": 425.03, "LDA": 404.34, "HSE06": 596.88}, "polar, but stacked as AbBaC": {"r²SCAN+rVV10": 3.18, "r²SCAN": 2.92, "PBEsol": 4.13, "LDA": 5.05}}, "other_forms'_energies_on_their_own_lattices_meV_per_cell": {"with sixfold metals and the middle anion centred (AbCaB)": {"r²SCAN+rVV10": 471.29, "r²SCAN": 528.73, "PBEsol": 360.73, "LDA": 342.74}, "polar, but stacked as AbBaC": {"r²SCAN+rVV10": 3.15, "r²SCAN": 2.91, "PBEsol": 4.08, "LDA": 4.99}, "with the polarity reversed": {"r²SCAN+rVV10": 545.43, "r²SCAN": 554.87, "PBEsol": 428.76, "LDA": 428.92}}, "reversal_with_the_lattice_held": {"barrier_meV_per_cell": {"r²SCAN+rVV10": 562.05, "r²SCAN": 572.73, "PBEsol": 453.16, "LDA": 454.83, "HSE06": 524.84}, "barrier_back_from_the_reversed_form_meV_per_cell": {"r²SCAN+rVV10": 4.5, "r²SCAN": 6.68, "PBEsol": 12.65, "LDA": 13.11}, "methods_agree_that_the_top_is_above_the_polar_form": "yes", "route": {"r²SCAN+rVV10": "Relaxed along its whole length. On part of it both metals are sixfold. Another band has its top at 562.0 meV.", "r²SCAN": "Relaxed along its whole length.", "PBEsol": "Relaxed along its whole length. On part of it both metals are sixfold. Another band has its top at 453.2 meV.", "LDA": "Relaxed along its whole length. On part of it both metals are sixfold. Another band has its top at 454.8 meV."}, "r²SCAN+rVV10_path": {"distance_over_all_atoms_A": [0.0, 0.32, 0.65, 0.98, 1.31, 1.64, 1.95, 2.21, 2.55, 2.88, 3.18, 3.51, 3.85, 4.26], "energy_meV_per_cell": [0.0, 12.8, 46.0, 93.6, 152.1, 220.5, 295.5, 368.6, 463.0, 531.6, 557.9, 562.1, 560.6, 557.6], "polar_shift_A": [0.26, 0.26, 0.23, 0.19, 0.14, 0.07, 0.0, -0.06, -0.16, -0.27, -0.34, -0.39, -0.42, -0.44], "potential's_step_V": [-1.74, -1.73, -1.65, -1.53, -1.36, -1.12, -0.84, -0.5, 0.03, 0.57, 1.0, 1.22, 1.33, 1.37], "bonds_at_the_top_A": ["Ga: 1 S at 2.37, 2 S at 2.44, 1 S at 2.55, 1 S at 2.61, 1 S at 2.83", "In: 1 S at 2.39, 1 S at 2.47, 2 S at 2.49"], "largest_force_left_at_the_top_eV_per_A": 0.012}}, "other_forms_in_larger_cells": {"search": "The learned potential PET-MAD relaxed 96 shaken starts in cells of 1×1, 2×1, 1×2, 3×1 and 2×2, on the polar form's lattice. r²SCAN+rVV10 then roughly relaxed its lowest other forms, which can lead back to one that is listed above.", "r²SCAN+rVV10": [{"cell": "1×1", "energy_over_the_polar_form_meV_per_cell": 3.0, "space_group_within_0.1_A": "P3m1", "size_of_its_step_V": 1.72, "thickness_A": 6.09}]}, "r²SCAN+rVV10_structure_relaxed_from_a_polar_start": {"cell_A": [[3.2455, -1.8738, 0.0], [3.2455, 1.8738, 0.0], [0.0, 0.0, 21.0]], "fractional_positions": {"S": "0.0000 0.0000 0.3550; 0.3333 0.3333 0.5055; 0.0000 0.0000 0.6449", "Ga": "0.3333 0.3333 0.4012", "In": "0.6667 0.6667 0.5849"}}, "run_times": ["r²SCAN+rVV10 relaxation in VASP, 9 runs (5 atoms): 138 to 843 s each on 8 vCPUs (AMD EPYC, Intel Xeon).", "r²SCAN+rVV10 single point and bands in VASP, 2 runs (5 atoms): 160 to 173 s each on 16 vCPUs (AMD EPYC).", "r²SCAN+rVV10 relaxation in VASP, 18 runs (5 atoms): 204 to 1,906 s each on 16 vCPUs (AMD EPYC, Intel Xeon).", "r²SCAN+rVV10 elastic band in VASP, 6 runs (5 atoms): 619 to 2,640 s each on 32 vCPUs (AMD EPYC, Intel Xeon).", "r²SCAN relaxation in VASP, 8 runs (5 atoms): 153 to 444 s each on 8 vCPUs (AMD EPYC, Intel Xeon).", "r²SCAN single point and bands in VASP, 2 runs (5 atoms): 143 to 152 s each on 16 vCPUs (AMD EPYC).", "r²SCAN relaxation in VASP, 12 runs (5 atoms): 640 to 1,981 s each on 16 vCPUs (AMD EPYC, Intel Xeon).", "r²SCAN elastic band in VASP (5 atoms): 2,086 s on 32 vCPUs (AMD EPYC).", "PBEsol relaxation in VASP, 19 runs (5 atoms): 45 to 942 s each on 8 vCPUs (AMD EPYC, Intel Xeon).", "PBEsol single point and bands in VASP, 2 runs (5 atoms): 98 to 126 s each on 8 vCPUs (AMD EPYC).", "PBEsol single point and bands with spin–orbit coupling in VASP, 2 runs (5 atoms): 353 to 479 s each on 16 vCPUs (AMD EPYC).", "PBEsol elastic band in VASP, 2 runs (5 atoms): 1,103 to 1,678 s each on 32 vCPUs (AMD EPYC).", "LDA relaxation in VASP, 19 runs (5 atoms): 63 to 1,050 s each on 8 vCPUs (AMD EPYC, Intel Xeon).", "LDA single point and bands in VASP, 2 runs (5 atoms): 57 to 104 s each on 8 vCPUs (AMD EPYC).", "LDA elastic band in VASP, 3 runs (5 atoms): 527 to 1,843 s each on 32 vCPUs (AMD EPYC, Intel Xeon).", "HSE06 single point in VASP, 4 runs (5 atoms): 470 to 1,514 s each on 32 vCPUs (AMD EPYC).", "r²SCAN+rVV10 single points with spin in VASP (5 atoms): 622 s on 16 vCPUs (AMD EPYC).", "r²SCAN+rVV10 single points with spin in VASP (5 atoms): 774 s on 8 vCPUs (AMD EPYC).", "a search for other forms with the learned potential PET-MAD (20 atoms): 182 s on 16 vCPUs (AMD EPYC).", "r²SCAN+rVV10 single points in VASP (5 atoms): 99 s on 8 vCPUs (AMD EPYC)."]}